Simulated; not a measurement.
{"formula": "ScMnRu2", "space_group": "P4/mmm", "property": "optical response and colour of a metal", "method": {"name": "r²SCAN", "program": "dft", "known_error": "In our tests on 21 metals, its reflectance near 633 nm missed the measured one by 4 percentage points in the median, but by 19 to 28 in copper, TiN and AuAl₂, and in an earlier test by 38 in VN."}, "notes": ["The spectrum is that of independent particles, without local fields or spin–orbit coupling. The free electrons' damping isn't calculated, but taken as 0.1 eV. The transitions between bands are smeared by 0.1 eV, and their lifetimes, which would smooth peaks and dips, are left out.", "A reflectance is a flat surface's at normal incidence, and the colour is that of its mirror reflection in daylight. They and ε are means over polarisations. The film is free-standing and has that mean ε, and the sunlight is AM1.5G. The sphere is far smaller than the wavelength, and a value for a range is a mean over photon energy.", "These are the figures of the magnetic order that is given, and can change much with that order. The plasma energy and colour can be far off if the moments are false.", "The lowest plasmon is taken as the first energy at which ε₁ rises through zero with an ε₂ under 2, or under 5 if that zero is sharp. The strongest peak of energy loss can lie far higher. Over 8 eV ε₁ often grazes zero, so the plasmon can be many eV wide, and another zero could have counted. Its energy hasn't been tested against measurement.", "The remaining notes are on the crystal's structure and ground state.", "r²SCAN can give a metal moments that are too large, or that the real one lacks, and can choose the wrong order."], "caution": "The crystal's structure or ground state is in some doubt; see the notes after the results.", "values": {"unscreened_plasma_energy_of_free_electrons_eV": 5.93, "least_unscreened_plasma_energy_over_polarisations_eV": 5.77, "polarisation_of_plasmon_and_onset": "none, as they are those of the mean ε", "lowest_plasmon_eV": 11.06, "interband_onset_eV": null, "reflectance_percent": {"450 nm": 50, "550 nm": 50, "633 nm": 54, "650 nm": 56}, "permittivity_at_633_nm": {"ε1": -1.7, "ε2": 19}, "interband_ε2": {"0.5 eV": 65, "0.75 eV": 41, "1 eV": 28, "1.25 eV": 26, "1.5 eV": 25, "2 eV": 18, "3 eV": 17, "5 eV": 14}, "plasmonic_quality_−ε1/ε2_at_633_nm": 0.09, "colour_CIELAB": {"L*": 77, "a*": 3, "b*": 1, "C*": 3}, "sunlight_absorbed_by_an_opaque_piece_percent": 39, "daylight_through_a_10_nm_film_percent": 25, "width_of_hyperbolic_range_eV": 0.0, "absorption_of_a_small_sphere_in_water_um2_per_um3": {"400 to 700 nm": 14, "700 to 1350 nm": 5.2}, "mean_interband_ε2_from_800_to_2500_nm": 35}, "structure": {"cell": {"a": 4.341, "c": 3.139}, "sites": [["Sc", "1a", 0, 0, 0], ["Mn", "1c", 0.5, 0.5, 0], ["Ru", "2e", 0, 0.5, 0.5]], "relaxed_in": "r²SCAN", "starting_structure": "a calculated one from the Alexandria database"}, "ground_state": {"method": "r²SCAN", "program": "dft", "energy_above_hull_meV_per_atom": 19, "magnetic_order": "ferromagnetic", "kind_of_order_is_decided_in_this_method": false}, "notes_on_the_results": {"notes": ["The free electrons' plasma energy is 5.93 eV (5.8 across c and 6.2 along c). The mean ε₁ first rises through zero at 2.18 eV, but with an ε₂ of 17 that is too damped to count as a plasmon. The lowest zero that is sharp, or has little loss, is the plasmon at 11.06 eV.", "The mean ε₂ of the transitions between bands is already over 1 at 0.3 eV, the lowest energy that is looked at, so no onset is given. A clear window, in which it stays under 1 just above the plasmon, is looked for only where the plasmon lies under 5 eV.", "The absorption of a small sphere of it in water has no strong, clear peak between 0.5 and 5 eV, but rises to 37 μm² per μm³ by 5 eV. The sphere's plasmon needs ε₁ near −3.5 and a small ε₂.", "From 3.49 eV to 3.67 eV, ε₁ is negative for one polarisation and positive for another, and that is the widest of several such stretches. But to count as hyperbolic it has to be larger in size than ε₂ in both, and no such range is 0.05 eV wide. Within that stretch it comes nearest at 3.60 eV, where ε is −0.34 + 16i across c and 2.2 + 18i along c.", "The remaining notes are on the crystal's structure and ground state.", "The magnetic order is undecided, since the lowest states are too close to rank with confidence."]}, "run_times": {"this_property": ["r²SCAN single point with independent-particle optics (4 atoms, 4,096 k-points, 71 bands, k·p interpolation between the k-points, spin-polarised): 2.6 min on 4 vCPUs (AMD EPYC)."]}}